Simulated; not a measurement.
{"material": "Fm-3m Ag(111) on Pm-3m ScAl₃(111)", "family": "joints between two conductors", "design": {"substrate": "ScAl3", "film": "Ag", "fit": 1}, "method": "One abrupt interface between two stoichiometric slabs in vacuum, at 0 K, with the film strained to the substrate. Indices are on the axes of each space group's standard setting. Each crystal was relaxed beforehand in r²SCAN+rVV10 in VASP. The learned potential PET-MAD ranked its faces and endings, and with D3 chose the arrangement, and but for magnetic metals and some other magnets set the film's thinning and inner displacements and each slab's far face, which DFT holds as they are. r²SCAN+rVV10 in our DFT code (PAW, 480 eV, dipole correction) relaxed up to 6 Å on each side of the interface, and the same atoms of each slab alone, for up to three pairs of endings. The values are those of the pair with the highest work of separation less the cost of its two cuts, which is the potential's less what the bare slabs gain in DFT.", "check_against_measurements": {"summary": "The works were compared with published values for 30 pairs. The 6 pairs of solid elements, whose values rest on estimated surface energies, were 0.27 J/m² off (root mean square), but the 24 of a metal on a carbide, nitride or boride, mostly measured as liquid drops and then raised by 28% (the median by which the solid metals' calculated surface energies exceed their liquids' measured surface tensions), were 1.3 J/m² too high on average, and their differences hardly beat predicting none (1.15 against 1.26 J/m²). The work functions of 41 faces, nearly all of elements, were 0.31 eV off, and 0.11 eV too low on average. Works between other compounds, and the distance, are unchecked. About a fifth of the library was added after this comparison: most of its magnets, ordered alloys and semimetals, every crystal of over 24 atoms, and those with Pr, Nd or a noble gas.", "properties": {"work of separation": {"bar": "missed, with an error in a change of 1.18 J/m², against a bar of 0.45 and 1.44 for predicting no change", "least_change_taken_as_resolved": "1.45 J/m²"}, "contact potential": {"bar": "missed, with an error in a change of 0.41 eV, against a bar of 0.30 and 0.82 for predicting no change", "least_change_taken_as_resolved": "0.45 eV"}}}, "warnings": ["Nothing tests how far the two crystals would react in time, or whether this interface could be grown. Other faces, endings or oxygen contents can give very different values."], "substrate": {"formula": "ScAl3", "space_group": "Pm-3m", "lattice_lengths_A": [4.079, 4.079, 4.079], "face": "(111)", "cells_in_the_ending": 1, "outer_planes_before_relaxing": "ScAl₃, ScAl₃ at 2.4 Å", "on_the_relaxed_bare_face": "each element's outermost atom lies at a depth of 0.0 Å for Al and 0.2 Å for Sc", "bare_work_function_eV": 4.36}, "film": {"formula": "Ag", "space_group": "Fm-3m", "lattice_lengths_A": [4.083, 4.083, 4.083], "face": "(111)", "cells_in_the_ending": 1, "outer_planes_before_relaxing": "Ag, Ag at 2.4 Å", "note": "The lattice lengths are the unstrained crystal's, and the bare levels the strained film's.", "bare_work_function_eV": 4.47}, "fit": "4 cells of Ag(111) on 1 of ScAl₃(111), with [01-1] along [10-1], in 28.8 Å² and 40 atoms; the film is strained by −0.1% and −0.1% in the plane and +0.2% along its normal", "values": {"work_of_separation_J_per_m2": 2.44, "shortest_distance_across_A": 2.74, "contact_potential_eV": 0.11}, "standard_errors": {}, "definitions": {"work_of_separation_J_per_m2": "The energy to part the interface into two relaxed slabs, with the film still strained.", "shortest_distance_across_A": "The shortest distance between an atom of the substrate and one of the film.", "contact_potential_eV": "The film's work function less the substrate's, on the bare faces that join."}, "search": ["the learned potential PET-MAD, with D3's dispersion, relaxed 32 placings, and has a work of separation of 2.57 J/m² for this one", "ScAl₃ ends, before relaxing and in one cell of its face, in ScAl₃, ScAl₃ at 2.4 Å"], "other_endings": [], "bonding": "shortest distance across 2.74 Å (Ag–Al, the film's atom first); contacts within 1.17 times their covalent radii and 0.7 Å of both atoms' shortest: Ag–Al 31.2 per nm² at 2.74–2.84 Å, Ag–Sc 10.4 per nm² at 2.93 Å", "structure": {"cell_A": [[5.769, 0.0, 0.0], [-2.885, 4.996, 0.0], [0.0, 0.0, 34.56]], "symbols": "Sc Al Al Al Sc Al Al Al Sc Al Al Al Sc Al Al Al Sc Al Al Al Ag Ag Ag Ag Ag Ag Ag Ag Ag Ag Ag Ag Ag Ag Ag Ag Ag Ag Ag Ag", "substrate_atoms": 20, "positions_from_the_learned_potential_A": [[-0.0, 3.33, 6.75], [4.31, 0.85, 6.67], [2.88, 3.31, 6.67], [1.46, 0.85, 6.67], [5.77, 0.0, 9.13], [1.45, 2.49, 9.07], [2.88, 0.01, 9.07], [4.31, 2.49, 9.07], [2.88, 1.67, 11.45], [-1.44, 4.16, 11.45], [-0.0, 1.67, 11.45], [1.44, 4.16, 11.45], [0.0, 3.33, 13.79], [4.32, 0.84, 13.81], [2.89, 3.32, 13.81], [1.45, 0.83, 13.81], [-2.88, 5.0, 16.07], [1.44, 2.5, 16.21], [0.0, 4.99, 16.21], [4.33, 2.5, 16.21], [1.45, 2.51, 27.89], [0.01, 1.67, 25.53], [1.45, 0.84, 23.18], [1.45, 2.5, 20.82], [0.0, 1.67, 18.48], [0.01, 0.01, 27.89], [1.45, 4.17, 25.53], [2.89, 3.34, 23.18], [0.01, 0.0, 20.83], [1.44, 4.16, 18.48], [-1.43, 2.51, 27.89], [2.9, 1.67, 25.53], [4.33, 0.84, 23.18], [-1.44, 2.5, 20.82], [2.89, 1.67, 18.37], [2.89, 0.01, 27.89], [-1.43, 4.17, 25.53], [0.01, 3.34, 23.18], [2.89, 0.01, 20.82], [-1.43, 4.16, 18.47]], "relaxed_positions_A": [[-0.0, 3.33, 6.75], [4.31, 0.85, 6.67], [2.88, 3.31, 6.67], [1.46, 0.85, 6.67], [5.77, 0.0, 9.13], [1.45, 2.49, 9.07], [2.88, 0.01, 9.07], [4.31, 2.49, 9.07], [2.88, 1.67, 11.45], [-1.44, 4.16, 11.45], [0.0, 1.67, 11.45], [1.44, 4.16, 11.45], [0.01, 3.33, 13.82], [4.33, 0.83, 13.8], [2.89, 3.32, 13.81], [1.46, 0.84, 13.81], [-2.88, 5.0, 16.09], [1.43, 2.51, 16.22], [0.01, 4.99, 16.2], [4.34, 2.49, 16.2], [1.47, 2.49, 27.91], [0.03, 1.66, 25.54], [1.46, 0.83, 23.19], [1.46, 2.49, 20.84], [0.01, 1.66, 18.5], [0.02, -0.01, 27.91], [1.47, 4.16, 25.54], [2.91, 3.32, 23.19], [0.01, -0.0, 20.85], [1.45, 4.16, 18.5], [-1.42, 2.49, 27.91], [2.91, 1.66, 25.54], [4.35, 0.83, 23.19], [-1.43, 2.49, 20.84], [2.89, 1.67, 18.38], [2.91, -0.01, 27.91], [-1.42, 4.16, 25.54], [0.02, 3.32, 23.19], [2.9, 0.0, 20.84], [-1.43, 4.16, 18.49]], "largest_force_eV_per_A": 0.03}, "run_times": ["structure search with the learned potential PET-MAD and D3 (40 atoms): 71 s on 16 vCPUs (Intel Xeon).", "r²SCAN+rVV10 relaxation of a slab in our DFT code, 3 runs (20 to 40 atoms): 18 to 45 s each on 16 vCPUs (AMD EPYC).", "r²SCAN+rVV10 single point of a slab in our DFT code, 3 runs (20 to 40 atoms): 9 to 48 s each on 16 vCPUs (AMD EPYC)."]}